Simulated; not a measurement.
{"formula": "Mg3HgS4", "space_group": "Pmn2_1", "property": "refractive index and optical absorption", "method": {"name": "r²SCAN by independent particles, moved to HSE06's gap, without excitons, local fields, phonons or spin–orbit coupling", "program": "dft", "known_error": "In our tests on 54 crystals with direct gaps over 1.2 eV, it missed the refractive index measured below the gap by 3% on average, while Abbe numbers were about a quarter too high, and absorption near the edge was often only half the measured."}, "notes": ["The onsets share the error of HSE06's gap. In our tests on 150 semiconductors to which it gave 1 to 4 eV, HSE06 missed the measured gap by 0.3 eV on average, and was up to about 1 eV too narrow in ionic ones.", "The remaining notes are on the crystal's structure and ground state.", "The gap in r²SCAN is typically 20 to 30% too narrow, by our tests."], "structure": {"cell": {"a": 8.114, "b": 7.025, "c": 6.585}, "sites": [["Mg", "2a", 0, 0.1684, 0], ["Mg", "4b", 0.2501, 0.6662, 0.0005], ["Hg", "2a", 0, 0.8333, 0.4975], ["S", "2a", 0, 0.1791, 0.6277], ["S", "2a", 0, 0.8351, 0.1064], ["S", "4b", 0.2413, 0.3389, 0.1282]], "relaxed_in": "r²SCAN", "starting_structure": "a calculated one from the Alexandria database"}, "values": {"refractive_index_at_long_wavelengths": 2.13, "electronic_permittivity": 4.55, "refractive_index_at_589_nm": 2.24, "refractive_index_at_589_nm_by_polarisation": {"along a": 2.24, "along b": 2.22, "along c": 2.24}, "birefringence_at_long_wavelengths": 0.017, "birefringence_at_589_nm": 0.022, "abbe_number": 14, "onset_of_direct_absorption_at_1_per_μm_eV": 3.26, "onset_above_band_gap_eV": 0.04, "onset_of_direct_absorption_at_10_per_μm_eV": 3.91, "direct_absorption_at_589_nm_per_μm": 0, "efficiency_of_an_ideal_solar_cell_0.5_μm_thick_by_direct_absorption_percent": 2.5}, "ground_state": {"method": "r²SCAN", "program": "dft", "energy_above_hull_meV_per_atom": 29, "magnetic_order": "none"}, "notes_on_the_results": {"notes": ["Every transition is moved up by 0.55 eV, which makes the least direct gap 3.22 eV, as in HSE06. That is also its band gap.", "The transition across r²SCAN's least direct gap, at Γ, is allowed: its Kane energy 2|p|²/m is 2.73 eV, as a mean over polarisations (8.2 along a, 0.00 along b and 0.00 along c). Another strong transition lies only 0.05 eV higher, and isn't counted.", "The polarisations' onsets lie close together: their spread, from where one reaches 1 per μm to where all do, is 0.06 eV.", "Up to 10 eV, the mean ε₂, smoothed, has peaks of 6.9 at 4.7 eV, 7.9 at 7.2 eV and 7.6 at 8.9 eV."]}, "run_times": {"this_property": ["HSE06 single point (16 atoms, 36 k-points): 22 s on 16 vCPUs (AMD EPYC).", "r²SCAN single point with independent-particle optics, 2 runs (16 atoms, 48 k-points): 29 s (1 k-point for the optics, 32 empty bands) and 7.7 min (70 empty bands) on 4 vCPUs (AMD EPYC).", "Together these used 38 vCPU-minutes."]}}